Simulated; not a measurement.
{"formula": "Ba2HfAs3", "space_group": "Cmcm", "property": "plasma frequency and Fermi velocity", "method": {"name": "r²SCAN+rVV10", "program": "The DFT code and BoltzTraP2 26.3.1", "known_error": "In our tests on 28 metals, its plasma frequencies missed the measured ones by 13% in the median and were mostly too high, most of all in the magnets Fe and FeSn, at 1.7 and 2.6 times the measured."}, "notes": ["BoltzTraP2 interpolated the bands from 275 irreducible k-points. The sums over the Fermi surface are at 300 K, without spin–orbit coupling. The plasma frequency is Drude's, unscreened. All electrons are taken to have one mean free path λ, which isn't calculated. Correlations that make electrons heavier are left out."], "caution": "Some of these results are doubtful; see the notes after them.", "values": {"plasma_frequency_eV": 2.77, "rms_fermi_velocity_1e5_m_per_s": 7.26, "resistivity_times_mean_free_path_1e-16_ohm_m2": 52.9, "lowest_plasma_frequency_eV": 0.41, "highest_plasma_frequency_eV": 4.75, "resistivity_times_mean_free_path_along_best_axis_1e-16_ohm_m2": 18.7, "resistivity_times_mean_free_path_along_worst_axis_1e-16_ohm_m2": null}, "structure": {"cell": {"a": 12.665, "b": 9.236, "c": 6.146}, "sites": [["Ba", "8g", 0.1494, 0.1674, 0.25], ["Hf", "4c", 0, 0.5976, 0.25], ["As", "4c", 0, 0.8696, 0.25], ["As", "8e", 0.3442, 0, 0]], "relaxed_in": "r²SCAN+rVV10", "starting_structure": "a calculated one from the Alexandria database"}, "ground_state": {"method": "r²SCAN+rVV10", "program": "dft", "energy_above_hull_meV_per_atom": 8, "magnetic_order": "none"}, "notes_on_the_results": {"notes": ["The plasma frequency is 4.75 eV along c, 0.51 along a and 0.41 along b, with a root mean square of 2.77. On their own k-mesh, these sums have 0.17 states per eV and atom at the Fermi level.", "The resistivity times λ is 18.7 × 10⁻¹⁶ Ω m² along c, 399 along a and 1500 along b, with a harmonic mean of 52.9. A product of over 999 isn't given as a value, since it is only rough, and the k-mesh's noise can make it far too low.", "Its free electrons move almost only along one direction. Such a metal often opens a gap by a Peierls distortion, which needs a larger cell or less symmetry than the relaxation allows."]}, "run_times": {"this_property": ["r²SCAN+rVV10 single point with band energies, 5 runs (12 atoms, 175 k-points): from 10 s (bands at 45 k-points) to 32 s (bands at 320 k-points) on 16 vCPUs, summing to 1.8 min.", "BoltzTraP2, band interpolation and Boltzmann transport, 3 runs (12 atoms, 4 bands): from 2 s (275 irreducible k-points) to 3 s (112 irreducible k-points) on 4 vCPUs (AMD EPYC), summing to 8 s.", "Together these used 29 vCPU-minutes."]}}